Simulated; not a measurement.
{"formula": "TaFe4Al3", "space_group": "P4/mmm", "property": "magnetic moments under pressure", "method": {"name": "r²SCAN, from cells of slightly less and more volume with the shape and atoms relaxed, at 0 K", "program": "dft", "known_error": "In our tests of r²SCAN on three strongly magnetic metals, the net moment's fall with pressure was within 12% of the measured one in two of them, but three times too small in YFe₂, and in 29 crystals whose d ln m/d ln V was 1 or more, another meta-GGA found no magnetic order in half, and typically differed by a factor of two in the rest."}, "notes": ["The values leave out spin–orbit coupling.", "The remaining notes are on the crystal's structure and ground state.", "r²SCAN puts the magnetic metals Cr, Fe and Co too low in energy beside many of their compounds, so one that has been made can seem unstable, most of all where that element is among its competing phases.", "r²SCAN can give a metal moments that are too large, or that the real one lacks, and can choose the wrong order."], "caution": "The crystal's structure or ground state is in some doubt; see the notes after the results.", "values": {"log_moment_slope_with_log_volume": 2.06, "hydrostatic_bulk_modulus_GPa": 151}, "structure": {"cell": {"a": 3.031, "c": 11.198}, "sites": [["Ta", "1a", 0, 0, 0], ["Fe", "2h", 0.5, 0.5, 0.1326], ["Fe", "2h", 0.5, 0.5, 0.3872], ["Al", "1b", 0, 0, 0.5], ["Al", "2g", 0, 0, 0.2565]], "relaxed_in": "r²SCAN", "starting_structure": "a calculated one from the Alexandria database"}, "ground_state": {"method": "r²SCAN", "program": "dft", "energy_above_hull_meV_per_atom": 83, "magnetic_order": "antiferromagnetic"}, "notes_on_the_results": {"notes": ["With 2% less and more volume (steps of 0.02 in ln V), and the shape and atoms relaxed, in the same magnetic order, the pressure changes by +3.15 and −2.87 GPa, which is a bulk modulus of 151 GPa. Each 1% of volume changes a by 0.35% and c by 0.29%.", "The integral of the spin density's size, which is 1.01 μB per atom, changes by −4.12% when squeezed and by +4.11% when stretched, so d ln m/d ln V is 2.06.", "The remaining notes are on the crystal's structure and ground state.", "In its magnetic order, a distortion strains the crystal by up to 2.4%, which is averaged out in the structure that is given."]}, "run_times": {"this_property": ["r²SCAN relaxation in a fixed cell, 6 runs (16 atoms, 432 k-points, spin-polarised): from 44 s to 1.8 min (both of those: 4 steps) on 16 vCPUs, summing to 7.4 min."]}}